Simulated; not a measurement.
{"formula": "ZnMnSnO4", "space_group": "P4_122", "property": "band gap", "method": {"name": "HSE06, without phonons or spin–orbit coupling, but for the values that name the coupling", "program": "dft", "known_error": "In our tests on eight chalcogenides of divalent manganese, HSE06 missed the measured gap by 0.3 eV on average, and was about 1 eV too narrow in the one oxide."}, "notes": ["Whether the gap is direct is judged in the zone of the magnetic cell, which is twice as large as the crystal's primitive cell and folds its bands.", "That is with the moments along c, and is only an estimate, since a magnet's band edges may be other states in the two methods.", "The remaining notes are on the crystal's structure and ground state.", "r²SCAN+U can choose the wrong magnetic order, or give one to a crystal that really has none."], "caution": "The crystal's structure or ground state is in some doubt; see the notes after the results.", "structure": {"cell": {"a": 6.223, "c": 8.7}, "sites": [["Zn", "4c", 0.2573, 0.2573, 0.375], ["Mn", "4a", 0, 0.2263, 0], ["Sn", "4b", 0.5, 0.2362, 0], ["O", "8d", 0.0098, 0.2628, 0.7494], ["O", "8d", 0.262, 0.4779, 0.9884]], "relaxed_in": "r²SCAN+U (U = 1.7 eV on Mn)", "starting_structure": "a calculated one from the Open Quantum Materials Database"}, "values": {"band_gap_eV": 1.89, "gap_type": "direct", "least_direct_gap_eV": 1.89, "band_gap_with_spin_orbit_eV": 1.89, "sizes_of_the_largest_moments_within_atomic_spheres_μB": {"Mn": 4.19}}, "ground_state": {"method": "r²SCAN+U", "program": "dft", "energy_above_hull_meV_per_atom": 11, "band_gap_eV": 0.94, "band_gap_with_spin_orbit_eV": 0.94, "magnetic_order": "antiferromagnetic"}, "notes_on_the_results": {"notes": ["Spin–orbit coupling doesn't change the gap in r²SCAN+U on this structure, and so is taken not to change HSE06's.", "The remaining notes are on the crystal's structure and ground state.", "The crystal lies 11 meV per atom above another structure of this formula, one from OQMD in space group P4_122 too but with its atoms arranged differently."]}, "run_times": {"this_property": ["HSE06 single point with band energies (56 atoms, 8 k-points, bands at 3 k-points, spin-polarised): 1.8 min on 32 vCPUs (AMD EPYC)."]}}